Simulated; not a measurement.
{"formula": "BaSiAs2", "space_group": "C2/c", "property": "electric field gradients and quadrupole couplings", "method": {"name": "r²SCAN+rVV10", "program": "dft", "known_error": "In our tests on 74 crystals, 83 quadrupole couplings of various elements lay typically 10% from the measured ones, and within 25% four times in five, though small ones can be far off."}, "notes": ["The gradients are for atoms at rest. Vzz is the tensor's principal value of largest size. A coupling is the size of eQVzz/h, for the isotope's tabulated quadrupole moment Q (Stone, IAEA, INDC(NDS)-0833, 2021). A site's number counts its element's sites in the structure's order."], "caution": "Some of these results are doubtful; see the notes after them.", "values": {"sites": {"Ba1": {"Vzz_1e21_V_per_m2": 6.39, "asymmetry": 0.6, "isotope": "137Ba", "quadrupole_coupling_size_MHz": 36.5, "highest_NQR_line_MHz": 19.3}, "Ba2": {"Vzz_1e21_V_per_m2": 6.11, "asymmetry": 0.33, "isotope": "137Ba", "quadrupole_coupling_size_MHz": 34.9, "highest_NQR_line_MHz": 17.7}, "Si1": {"Vzz_1e21_V_per_m2": -0.71, "asymmetry": 0.76}, "Si2": {"Vzz_1e21_V_per_m2": -0.75, "asymmetry": 0.9}, "As1": {"Vzz_1e21_V_per_m2": -15.6, "asymmetry": 0.6, "Vzz_axis": "at 87° to its shortest bond (to Si)", "isotope": "75As", "quadrupole_coupling_size_MHz": 117, "highest_NQR_line_MHz": 61.9}, "As2": {"Vzz_1e21_V_per_m2": -15.6, "asymmetry": 0.61, "Vzz_axis": "at 87° to its shortest bond (to Si)", "isotope": "75As", "quadrupole_coupling_size_MHz": 117, "highest_NQR_line_MHz": 62.2}, "As3": {"Vzz_1e21_V_per_m2": -16.1, "asymmetry": 0.73, "Vzz_axis": "at 90° to its shortest bond (to Si)", "isotope": "75As", "quadrupole_coupling_size_MHz": 121, "highest_NQR_line_MHz": 65.8}, "As4": {"Vzz_1e21_V_per_m2": 14.9, "asymmetry": 0.98, "isotope": "75As", "quadrupole_coupling_size_MHz": 112, "highest_NQR_line_MHz": 64.2}, "As5": {"Vzz_1e21_V_per_m2": -15.6, "asymmetry": 0.61, "Vzz_axis": "at 87° to its shortest bond (to Si)", "isotope": "75As", "quadrupole_coupling_size_MHz": 117, "highest_NQR_line_MHz": 62.0}}}, "structure": {"cell": {"a": 10.766, "b": 10.767, "c": 15.131, "beta": 100.21}, "sites": [["Ba", "8f", 0.0358, 0.1869, 0.3966], ["Ba", "8f", 0.2159, 0.4367, 0.1121], ["Si", "8f", 0.1029, 0.1881, 0.6654], ["Si", "8f", 0.1455, 0.4369, 0.8332], ["As", "4e", 0, 0.4265, 0.25], ["As", "4e", 0, 0.9478, 0.25], ["As", "8f", 0.0465, 0.313, 0.93], ["As", "8f", 0.2053, 0.061, 0.5713], ["As", "8f", 0.2396, 0.1875, 0.251]], "relaxed_in": "r²SCAN+rVV10", "starting_structure": "a calculated one from the Alexandria database"}, "ground_state": {"method": "r²SCAN+rVV10", "program": "dft", "energy_above_hull_meV_per_atom": 0, "magnetic_order": "none"}, "notes_on_the_results": {"notes": ["By Löwdin's projections, As2's p orbital along the axis of Vzz holds 1.47 electrons, and the two across it 1.16 each on average; As3's p orbital along the axis of Vzz holds 1.54 electrons, and the two across it 1.16 each on average; As5's p orbital along the axis of Vzz holds 1.47 electrons, and the two across it 1.16 each on average. These counts move charge from anions to cations, so they compare only between sites with like neighbours, and to about 0.03 electron. In our tests such counts followed large changes of a gradient, but not always those of about 10%.", "Where the asymmetry is near 1, Vzz's sign and axis say little.", "The remaining notes are on the crystal's structure and ground state.", "At its size, the gap in r²SCAN+rVV10 is typically 20 to 40% too narrow, by our tests, and can be under half the real one."]}, "run_times": {"this_property": ["r²SCAN+rVV10 single point with electric field gradients (32 atoms, 48 k-points): 32 s on 16 vCPUs (AMD EPYC).", "r²SCAN+rVV10 single point (32 atoms, 48 k-points): 43 s on 16 vCPUs (AMD EPYC).", "Together these used 20 vCPU-minutes."]}}